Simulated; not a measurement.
{"formula": "LiSrBO3", "space_group": "P2_1/c", "property": "relaxed structure and ground state", "method": {"name": "BEEF-vdW", "program": "VASP 6.6.1", "in_general": "The crystal is relaxed with density functional theory in VASP, a plane-wave PAW code, using BEEF-vdW, a nonlocal van der Waals functional that was trained on molecules, solids and surfaces, with spin. DFT starts from a learned potential's guess (PET-MAD or PET-OMat) where that lies near the starting structure, and from the starting structure too where the guess goes far. A few collinear magnetic orders are tried wherever a moment survives, and the relaxation keeps the starting symmetry unless such an order lowers it. All this is at 0 K, for perfectly ordered crystals, without zero-point energy, spin–orbit coupling or a Hubbard U. VASP gives the energies, forces and stresses, and our own optimiser moves the atoms and the cell, with the stress corrected for the finite cutoff."}, "values": {"volume_Å3_per_atom": 12.26, "density_g_per_cm3": 3.46, "formation_energy_eV_per_atom": -2.704, "band_gap_eV": 4.57, "least_direct_gap_eV": 4.79, "magnetic_order": "none"}, "structure": {"cell": {"a": 6.673, "b": 6.715, "c": 7.882, "beta": 123.6}, "sites": [["Li", "4e", 0.0882, 0.0962, 0.1901], ["Sr", "4e", 0.3373, 0.6199, 0.1308], ["B", "4e", 0.2372, 0.1299, 0.9268], ["O", "4e", 0.0632, 0.104, 0.7192], ["O", "4e", 0.2537, 0.5094, 0.5644], ["O", "4e", 0.3884, 0.2064, 0.4927]], "relaxed_in": "BEEF-vdW", "starting_structure": "a measured one from the Crystallography Open Database", "before_relaxation": {"space_group": "P2_1/c", "cell": {"a": 6.48, "b": 6.68, "c": 7.702, "beta": 123.11}, "sites": [["Li", "4e", 0.0928, 0.0914, 0.193], ["Sr", "4e", 0.3344, 0.6238, 0.1324], ["B", "4e", 0.2384, 0.1326, 0.927], ["O", "4e", 0.0618, 0.1105, 0.7178], ["O", "4e", 0.2596, 0.5103, 0.5633], ["O", "4e", 0.3867, 0.2007, 0.494]]}}, "measured": ["Measured at an unlisted temperature: a = 6.480 Å, b = 6.680 Å, c = 7.702 Å and β = 123.11° (Cheng et al., Chemistry of Materials 13, 1841, 2001; COD 4001744). The relaxed volume is 5.3% larger. In the measured cell, the relaxed fractional coordinates put every atom within 0.05 Å of its measured place."], "notes_on_the_results": {"notes": ["Relaxed LiSrBO₃: space group P2_1/c, 24 atoms in the primitive cell, 12.26 Å³ per atom, 3.46 g/cm³", "Neighbours: Li has 5 O at 1.98 to 2.23 Å. Sr has 7 O at 2.54 to 2.74 Å. B has 3 O (1 at 1.38, 1 at 1.39 and 1 at 1.40 Å). O1 has 1 B at 1.40 Å, 2 Li at 2.03 and 2.04 Å and 2 Sr at 2.57 and 2.74 Å. O2 has 1 B at 1.39 Å, 2 Li at 1.98 and 2.12 Å and 2 Sr at 2.54 and 2.59 Å. O3 has 1 B at 1.38 Å, 1 Li at 2.23 Å and 3 Sr (1 at 2.55, 1 at 2.57 and 1 at 2.74 Å). The shortest Li–B distance is 2.38 Å, Li–Li 2.85 Å, Sr–B 3.04 Å, Li–Sr 3.18 Å and Sr–Sr 3.87 Å.", "Formation energy: −2.704 eV per atom, from bcc Li (space group Im-3m), fcc Sr (space group Fm-3m), α-rhombohedral B (space group R-3m) and O₂ molecules.", "Magnetism: no moments survive from a start with parallel spins.", "Band gap (BEEF-vdW): 4.57 eV, indirect, from the zone-boundary point k = (0.5, 0, 0) to Γ. The least direct gap is 4.79 eV, at a point near k = (0.02, 0, 0.07). Here k is in the reciprocal axes of the conventional cell."]}, "run_times": {"this_calculation": ["The learned potential PET-MAD, first guess at the structure, which DFT may not use (24 atoms): 10 s on 4 vCPUs (Intel Xeon).", "VASP, BEEF-vdW single point, 2 runs (24 atoms): 1.8 min (3×3×3 k-mesh, spin-polarised, light settings) and 2.5 min (72 k-points) on 32 vCPUs.", "The learned potential PET-OMat, finite-difference Hessian to precondition DFT's relaxation (24 atoms): 11 s on 4 vCPUs (AMD EPYC).", "VASP, BEEF-vdW relaxation (24 atoms, 3×3×3 k-mesh, 5 steps): 4.5 min on 32 vCPUs (AMD EPYC).", "VASP, BEEF-vdW single point with band energies (24 atoms, 36 k-points, bands at 104 k-points): 5.8 min on 32 vCPUs (AMD EPYC).", "Together these used 7.8 vCPU-hours."]}}